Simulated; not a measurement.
{"formula": "CaAgGe2", "space_group": "Pnma", "property": "electric field gradients and quadrupole couplings", "method": {"name": "r²SCAN", "program": "dft", "known_error": "In our tests on 74 crystals, 83 quadrupole couplings of various elements lay typically 10% from the measured ones, and within 25% four times in five, though small ones can be far off."}, "notes": ["The gradients are for atoms at rest. Vzz is the tensor's principal value of largest size. A coupling is the size of eQVzz/h, for the isotope's tabulated quadrupole moment Q (Stone, IAEA, INDC(NDS)-0833, 2021). A site's number counts its element's sites in the structure's order."], "caution": "Some of these results are doubtful; see the notes after them.", "values": {"sites": {"Ca": {"Vzz_1e21_V_per_m2": -0.5, "asymmetry": 0.38, "Vzz_axis": "at 46° to its shortest bond (to Ge)", "isotope": "43Ca", "quadrupole_coupling_size_MHz": 0.498, "highest_NQR_line_MHz": 0.105}, "Ag": {"Vzz_1e21_V_per_m2": 3.4, "asymmetry": 0.41}, "Ge1": {"Vzz_1e21_V_per_m2": 3.74, "asymmetry": 0.93, "isotope": "73Ge", "quadrupole_coupling_size_MHz": 17.7, "highest_NQR_line_MHz": 2.74}, "Ge2": {"Vzz_1e21_V_per_m2": 3.55, "asymmetry": 0.66, "isotope": "73Ge", "quadrupole_coupling_size_MHz": 16.8, "highest_NQR_line_MHz": 2.7}}}, "structure": {"cell": {"a": 6.954, "b": 4.386, "c": 11.198}, "sites": [["Ca", "4c", 0.1498, 0.25, 0.143], ["Ag", "4c", 0.1502, 0.25, 0.4366], ["Ge", "4c", 0.0293, 0.25, 0.6608], ["Ge", "4c", 0.1654, 0.25, 0.8642]], "relaxed_in": "r²SCAN", "starting_structure": "a calculated one from the Alexandria database"}, "ground_state": {"method": "r²SCAN", "program": "dft", "energy_above_hull_meV_per_atom": 34, "magnetic_order": "none"}, "notes_on_the_results": {"notes": ["At Ag, Ge1 and Ge2, a coarser mesh of k-points may change the gradient by up to a quarter, or by 0.04 × 10²¹ V/m² where it is small.", "Where the asymmetry is near 1, Vzz's sign and axis say little."]}, "run_times": {"this_property": ["r²SCAN single point with electric field gradients, 2 runs (16 atoms): 17 s (240 k-points) and 48 s (560 k-points) on 16 vCPUs (Intel Xeon)."]}}